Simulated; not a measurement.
{"formula": "YVO4", "space_group": "I4_1/amd", "property": "relaxed structure and ground state", "method": {"name": "r²SCANh", "program": "dft", "in_general": "The crystal is relaxed with density functional theory in a plane-wave PAW code, using r²SCANh, a hybrid of r²SCAN with a tenth of exact exchange, with spin. DFT starts from a learned potential's guess (PET-MAD or PET-OMat) where that lies near the starting structure, and from the starting structure too where the guess goes far. A few collinear magnetic orders are tried wherever a moment survives, and the relaxation keeps the starting symmetry unless such an order lowers it. All this is at 0 K, for perfectly ordered crystals, without zero-point energy, spin–orbit coupling, a Hubbard U or long-range dispersion forces. Here r²SCAN relaxes each crystal first and searches its magnetic orders. r²SCANh then relaxes it again on a coarser k-mesh, and its energy is corrected to the usual mesh by the change that r²SCAN shows between the two. That leaves an error of about 2 meV per atom in an insulator, and up to 20 in a metal. Where both functionals give a crystal no moments and a gap of over 0.15 eV, and r²SCAN shows that the coarser mesh displaces its structure, that is corrected in the same way."}, "values": {"volume_Å3_per_atom": 13.21, "density_g_per_cm3": 4.27, "band_gap_eV": 4.26, "least_direct_gap_eV": 4.26, "magnetic_order": "none"}, "structure": {"origin_choice": 2, "cell": {"a": 7.111, "c": 6.27}, "sites": [["Y", "4a", 0, 0.75, 0.125], ["V", "4b", 0, 0.25, 0.375], ["O", "16h", 0, 0.0663, 0.2018]], "relaxed_in": "r²SCANh", "starting_structure": "a measured one from the Crystallography Open Database", "before_relaxation": {"space_group": "I4_1/amd", "origin_choice": 2, "cell": {"a": 7.118, "c": 6.289}, "sites": [["Y", "4a", 0, 0.75, 0.125], ["V", "4b", 0, 0.25, 0.375], ["O", "16h", 0, 0.0658, 0.2008]]}}, "measured": ["Measured at an unlisted temperature: a = 7.118 Å and c = 6.289 Å (Chakoumakos et al., Journal of Solid State Chemistry, 1994; COD 9009764). The relaxed volume is 0.5% smaller. In the measured cell, the relaxed fractional coordinates put every atom within 0.01 Å of its measured place."], "notes_on_the_results": {"notes": ["Relaxed YVO₄: space group I4_1/amd, 12 atoms in the primitive cell, 13.21 Å³ per atom, 4.27 g/cm³", "Neighbours: Y has 8 O (4 at 2.30 and 4 at 2.43 Å) [distorted YO₈ triangular dodecahedron]. V has 4 O at 1.70 Å [VO₄ tetrahedron, angles 101 to 114°]. O has 1 V at 1.70 Å and 2 Y at 2.30 and 2.43 Å. The shortest Y–V distance is 3.14 Å, Y–Y 3.89 Å and V–V 3.89 Å.", "Formation energy: −3.312 eV per atom, from hcp Y (space group P6_3/mmc, ferromagnetic in the lowest state that our search found in r²SCANh, unlike the real metal; the moments lower it by about 75 meV per atom), bcc V (space group Im-3m) and O₂ molecules.", "Magnetism: no moments.", "r²SCAN had relaxed the crystal to 13.31 Å³ per atom.", "Band gap (r²SCANh): 4.26 eV, direct, at Γ. On this structure r²SCAN's gap is 3.40 eV, and direct."]}, "run_times": {"this_calculation": ["r²SCAN single point, 4 runs (12 atoms): from 2 s (3×3×3 k-mesh) to 13 s (256 k-points) on 4 vCPUs, summing to 35 s.", "r²SCAN relaxation (12 atoms, 4×4×4 k-mesh, 5 steps): 21 s on 4 vCPUs (AMD EPYC).", "r²SCANh relaxation (12 atoms, 3×3×3 k-mesh, 5 steps): 32 s on 16 vCPUs (AMD EPYC).", "r²SCAN single point with band energies, 3 runs (12 atoms, 4×4×4 k-mesh): from 3 s (bands at 9 k-points) to 6 s (bands at 60 k-points) on 4 vCPUs (AMD EPYC), summing to 12 s.", "r²SCANh single point with band energies (12 atoms, 32 k-points, bands at 1 k-point): 11 s on 16 vCPUs (AMD EPYC).", "Together these used 16 vCPU-minutes."]}}